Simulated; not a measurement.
{"formula": "Rh10As4P", "space_group": "R-3m", "property": "plasma frequency and Fermi velocity", "method": {"name": "r²SCAN", "program": "The DFT code and BoltzTraP2 26.3.1", "known_error": "In our tests on 28 metals, its plasma frequencies missed the measured ones by 13% in the median and were mostly too high, most of all in the magnets Fe and FeSn, at 1.7 and 2.6 times the measured."}, "notes": ["BoltzTraP2 interpolated the bands from 4807 irreducible k-points. The sums over the Fermi surface are at 300 K, without spin–orbit coupling. The plasma frequency is Drude's, unscreened. All electrons are taken to have one mean free path λ, which isn't calculated. Correlations that make electrons heavier are left out."], "values": {"plasma_frequency_eV": 5.85, "rms_fermi_velocity_1e5_m_per_s": 7.64, "resistivity_times_mean_free_path_1e-16_ohm_m2": 11.3, "lowest_plasma_frequency_eV": 5.4, "highest_plasma_frequency_eV": 6.06, "resistivity_times_mean_free_path_along_best_axis_1e-16_ohm_m2": 10.6, "resistivity_times_mean_free_path_along_worst_axis_1e-16_ohm_m2": 13.0}, "structure": {"cell": {"a": 3.999, "c": 48.976}, "sites": [["Rh", "6c", 0, 0, 0.0476], ["Rh", "6c", 0, 0, 0.1499], ["Rh", "6c", 0, 0, 0.2513], ["Rh", "6c", 0, 0, 0.3484], ["Rh", "6c", 0, 0, 0.4492], ["As", "6c", 0, 0, 0.2005], ["As", "6c", 0, 0, 0.3987], ["P", "3a", 0, 0, 0]], "relaxed_in": "r²SCAN", "starting_structure": "a calculated one from the Materials Project"}, "ground_state": {"method": "r²SCAN", "program": "dft", "energy_above_hull_meV_per_atom": 5, "magnetic_order": "none"}, "notes_on_the_results": {"notes": ["The plasma frequency is 6.06 eV in the ab plane and 5.40 along c, with a root mean square of 5.85. On their own k-mesh, these sums have 0.34 states per eV and atom at the Fermi level.", "The resistivity times λ is 10.6 × 10⁻¹⁶ Ω m² in the ab plane and 13.0 along c, with a harmonic mean of 11.3."]}, "run_times": {"this_property": ["r²SCAN single point with band energies, 18 runs (15 atoms, 200 k-points): from 10 s (bands at 40 k-points) to 60 s (bands at 802 k-points) on 16 vCPUs, summing to 10 min.", "BoltzTraP2, band interpolation and Boltzmann transport, 5 runs (15 atoms, 9 bands): from 10 s (40 irreducible k-points) to 32 s (1,938 irreducible k-points) on 4 vCPUs (AMD EPYC), summing to 81 s.", "BoltzTraP2, band interpolation and Boltzmann transport (15 atoms, 9 bands, 4,807 irreducible k-points): 1.8 min on 32 vCPUs (AMD EPYC).", "Together these used 3.7 vCPU-hours."]}}